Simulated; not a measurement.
{"formula": "SrSiO3", "space_group": "P-1", "property": "point defect", "of": {"defect": "La on Sr's site", "site": ["Sr", "2i", 0.2402, 0.251, 0.9976]}, "method": {"name": "r²SCAN supercell at one k-point, searched from several starting structures in PBEsol, corrected for its size, and set against HSE06's band edges", "program": "VASP 6.6.1, with our DFT code for the band edges and the permittivity, and pydefect 0.10.1 for the correction", "known_error": "Twenty donors' levels were 0.15 eV from measured ones on average, but the seven deeper than 0.1 eV were 0.4 off and the worst 1.4; formation energies were 0.5 eV off for Schottky and Frenkel pairs, nearly all in halides, and a like calculation of neutral oxygen vacancies was 0.8 eV off."}, "notes": ["The remaining notes are on the crystal's structure and ground state.", "A real form can lie above another if it is made at high pressure or temperature. DFT can also misrank two forms, as r²SCAN puts rutile above anatase, and hcp Co above bcc.", "The gap in r²SCAN is typically 20 to 30% too narrow, by our tests."], "caution": "Some of these results are doubtful; see the notes after them.", "values": {"host_band_gap_eV": 6.19, "stable_charges": [1, 0], "further_charges_may_be_stable": true, "transition_levels": [{"charges": "+1/0", "above_valence_band_eV": null, "below_conduction_band_eV": null}], "formation_energy_with_fermi_level_at_valence_band_top_eV": {"+1": -4.11, "0": null}, "formation_energy_with_fermi_level_in_mid_gap_eV": -1.02, "growth_for_these_energies": {"favours_the_defect": "most", "chemical_potentials_from_elements_at_0_K_eV": {"La": -3.27, "Sr": -2.62}, "in_equilibrium_with": ["elemental Si", "solid La₂Si₂O₇ from the Materials Project", "solid SrLa₄Si₃O₁₃ from the Materials Project"]}, "unpaired_electrons": {"+1": 0, "0": 1}}, "structure": {"cell": {"a": 6.944, "b": 6.957, "c": 9.705, "alpha": 69.54, "beta": 83.24, "gamma": 75.49}, "sites": [["Sr", "2i", 0.0789, 0.4124, 0.3373], ["Sr", "2i", 0.2402, 0.251, 0.9976], ["Sr", "2i", 0.4127, 0.7704, 0.349], ["Si", "2i", 0.0445, 0.0179, 0.7044], ["Si", "2i", 0.2691, 0.7698, 0.9786], ["Si", "2i", 0.3849, 0.6636, 0.7071], ["O", "2i", 0.0318, 0.7413, 0.3943], ["O", "2i", 0.1335, 0.6034, 0.0554], ["O", "2i", 0.1363, 0.1009, 0.2611], ["O", "2i", 0.1373, 0.9937, 0.862], ["O", "2i", 0.2342, 0.8939, 0.622], ["O", "2i", 0.2731, 0.4756, 0.7377], ["O", "2i", 0.3822, 0.8371, 0.0824], ["O", "2i", 0.4254, 0.3718, 0.4004], ["O", "2i", 0.4403, 0.6866, 0.8612]], "relaxed_in": "r²SCAN", "starting_structure": "a calculated one from the Materials Project"}, "ground_state": {"method": "r²SCAN", "program": "our DFT code", "energy_above_hull_meV_per_atom": 16, "magnetic_order": "none"}, "notes_on_the_results": {"notes": ["Charges from +1 to −1 were calculated, in a supercell of 90 atoms whose images lie 11.0 Å apart. There, at one mean-value k-point, away from Γ, VASP relaxed 13 defect structures with PBEsol, and then, with r²SCAN, the best at each charge that the defect held. A relaxation stops, often at its first step in the second functional, once it is predicted to gain under 4 meV more in the first or 8 meV in the second, and that gain is counted. One that runs out of steps may have up to 50 meV left. The size correction (after Kumagai and Oba) uses a static permittivity of 7.7 to 8.3 by axis. Of three sites it is on the one that is lowest at a charge of +1, by 0.08 and 0.45 eV in PBEsol. Its other charges were started only there, and on another site its levels may differ.", "Aligned by the mean electrostatic potential, HSE06's valence-band top lies 0.81 eV below r²SCAN's, and its conduction-band bottom 0.23 eV above r²SCAN's, whose gap is 5.15 eV with the supercell's settings. Unless it is said below, a deep level stays put while those edges move, so its depth changes by that edge's shift.", "It isn't known whether the defect can turn negative.", "At a charge of +1, it has 8 O at 2.40 to 2.90 Å, where Sr had 8 O at 2.48 to 2.93 Å. At a charge of 0 the defect has the localised electron. 100% of its orbital is on one La. The La's 9 bonds to O, of 2.40 to 3.37 Å, lengthen by between 0.02 and 0.18 Å.", "The following capture's numbers are only for information, and aren't settled, since the energy of one of its two charges isn't. At a charge of 0 the defect can capture a hole from the valence-band top, which frees 4.92 eV. The atoms then move, by 2.7 amu^½ Å in mass-weighted distance, and give 1.27 eV to phonons, so the emission peaks at 3.65 eV. Of that relaxation, 0.44 eV is the correction for the cell's size, mostly for the ions' polarisation beyond it. The motion and its forces are only those within the cell. By the forces that set off that motion, the phonons' mean energy is 62 meV, and so the Huang–Rhys factor is 20. That makes the band 0.66 eV wide at half its height in the cold, and 0.73 eV at 300 K. The two states' parabolas cross 2.6 eV up, which is the classical barrier to capture without light. Any error in HSE06's gap passes into these energies.", "Where La has a partly filled d or f shell, its levels are less sure, since r²SCAN misplaces such a shell. At a charge of −1 the extra electrons spread widely from each of the search's usual starting structures that settled in PBEsol, whose conduction band lies too low. So four distorted starting structures were relaxed again at a k-point where that band lies 0.74 eV higher. The lowest structure that kept those electrons localised was relaxed in r²SCAN at the usual k-point, and kept them there too.", "At a charge of 0 the electron settles on La, whose empty 4f levels r²SCAN puts too low, so that charge's energy and levels aren't settled.", "These numbers aren't settled, and are only for information. With the Fermi level at the valence-band top, the formation energy came out at 0.81 eV at a charge of 0. A localised carrier's energy is from an orbital of the distorted cell without it, and moves with its band edge from r²SCAN to HSE06. Counted from the valence-band top, the runs put the level (+1/0) at 4.92 eV.", "With the Fermi level at the valence-band top, the formation energy is 8.42 eV at a charge of −1. By these runs that charge is never stable, and in a larger cell the defect may not keep it.", "O₂ is taken as no richer than at 1000 K and 1 bar, and all else is at 0 K. With the Fermi level less than 4.11 eV above the valence-band top its energy is below zero, so it would form until it had pushed the Fermi level back.", "Only the nearest neighbours are listed, so longer bonds may be left out. HSE06 often makes so wide a gap too narrow, by a few tenths of an eV or, in the widest, by over 2 eV, so levels may lie further from one edge or both than is given, and one just inside the true gap may be missed. The edges' error also passes into the formation energies of charged states, and of those with a shallow or localised carrier.", "The remaining notes are on the crystal's structure and ground state.", "The crystal lies 16 meV per atom above another structure of this formula, a measured one (COD 2006166) in space group C2/c."]}, "run_times": {"this_property": ["Our DFT code, r²SCAN single point (30 atoms, 24 k-points): 8 s on 16 vCPUs (AMD EPYC).", "Our DFT code, HSE06 single point with band energies (30 atoms, 18 k-points, bands at 3 k-points): 2.3 min on 16 vCPUs (AMD EPYC).", "Our DFT code, r²SCAN single point with band energies (30 atoms, 60 k-points, bands at 4 k-points): 12 s on 16 vCPUs (AMD EPYC).", "Our DFT code, r²SCAN DFPT Γ-point phonons, permittivity and Born charges with their ground state (30 atoms, 24 k-points, further k-points of its own for the field's response): 94 s on 16 vCPUs (AMD EPYC).", "pydefect, finite-size charge corrections, 17 runs: 2 to 3 s each on 4 vCPUs, summing to 36 s.", "Its runs, timed or not, include those on the perfect crystal, and any on an element, but not those behind its hull of competing phases."]}}